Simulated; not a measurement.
{"formula": "Fe2AsP3", "space_group": "Pm", "property": "second-order optical susceptibility", "method": {"name": "r²SCAN perturbation theory to third order, for the electrons at low frequency with the ions held", "program": "The DFT code, with our own scripts for the figures over directions", "known_error": "In our tests on CdTe, ZnGeP₂, GaAs and ZnO, whose gaps in r²SCAN are under 1.5 eV, the largest entries were 1.2, 1.2, 1.35 and 3.2 times those measured with infrared light (ZnO's by Zu et al., arXiv:2304.14532), and a smaller entry was far rougher."}, "notes": ["The response has local fields but no excitons, and keeps r²SCAN's own gap, which is about 0.5 eV on its k-mesh, though a mesh can miss the band edges.", "d is half of χ⁽²⁾, in Voigt's notation with x, y and z along a, b and c. Symmetry, and Kleinman's at low frequency, gives the entries that aren't listed, and all change sign in the inverted crystal.", "A powder's d is Kurtz and Perry's root mean square over orientations, which ignores phase matching. The largest d is a size, without its sign.", "The remaining notes are on the crystal's structure and ground state.", "r²SCAN puts the magnetic metals Cr, Fe and Co too low in energy beside many of their compounds, so one that has been made can seem unstable, most of all where that element is among its competing phases."], "values": {"powder_d_pm_per_V": 53.5, "largest_d_with_pump_and_harmonic_polarised_alike_pm_per_V": 112, "light_polarised_for_that_d": "at θ = 67° from z and φ = 0° from x", "d_pm_per_V": {"d11": 92.6, "d31": 28.0, "d13": 25.7, "d12": 15.0, "d33": 10.5, "d32": 6.07}, "refractive_indices_for_light_polarised": {"along b": 4.206, "along a": 4.385, "along c": 4.597}, "miller_ratio_pm_per_V": 0.009}, "structure": {"cell": {"a": 5.01, "b": 2.759, "c": 5.72, "beta": 90.67}, "sites": [["Fe", "1a", 0, 0, 0], ["Fe", "1b", 0.4839, 0.5, 0.5139], ["As", "1a", 0.8254, 0, 0.3768], ["P", "1a", 0.1757, 0, 0.6466], ["P", "1b", 0.3236, 0.5, 0.1382], ["P", "1b", 0.6671, 0.5, 0.8777]], "relaxed_in": "r²SCAN", "starting_structure": "a calculated one from the Open Quantum Materials Database"}, "ground_state": {"method": "r²SCAN", "program": "dft", "energy_above_hull_meV_per_atom": 29, "magnetic_order": "none"}, "notes_on_the_results": {"notes": ["Miller's ratio is the powder's d over the cube of the mean linear susceptibility. The run bounds its own numerical error at 0.71 pm/V in an entry of d.", "The remaining notes are on the crystal's structure and ground state.", "At its size, the gap in r²SCAN is typically 20 to 40% too narrow, by our tests, and can be under half the real one."]}, "run_times": {"this_property": ["r²SCAN DFPT Raman tensors and χ⁽²⁾ with their ground state (6 atoms, 160 k-points, 728-point k-mesh for the density and further k-points of its own for the field's response): 96 s on 16 vCPUs (AMD EPYC)."]}}